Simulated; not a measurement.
{"formula": "Cd2OTe", "space_group": "I-42d", "property": "quasiparticle band gap", "method": {"name": "G₀W₀ from HSE06, without phonons or spin–orbit coupling", "program": "dft", "known_error": "In our tests on six crystals whose gaps in r²SCAN are too narrow to start from, G₀W₀ from HSE06 without spin–orbit coupling was 0.1 to 0.5 eV wider than the measured gap."}, "notes": ["Spin–orbit coupling on Te can narrow the gap by tenths of an eV or more where its p or d states form a band edge, above all a degenerate one.", "The DFT code gives the quasiparticle levels, and our own scripts extrapolate them in plane waves and k-points and interpolate them onto a denser mesh of k-points.", "Coordinates of k are in the reciprocal axes of the conventional cell."], "structure": {"cell": {"a": 5.796, "c": 11.328}, "sites": [["Cd", "8d", 0.1557, 0.25, 0.125], ["O", "4a", 0, 0, 0], ["Te", "4b", 0, 0, 0.5]], "relaxed_in": "r²SCAN", "starting_structure": "a calculated one from the Alexandria database"}, "values": {"band_gap_eV": 0.79, "gap_type": "indirect", "valence_top_at": "near k = (0.23, 0.23, 0)", "conduction_bottom_at": "Γ", "least_direct_gap_eV": 0.91, "least_direct_gap_at": "Γ", "numerical_error_eV": 0.07, "quasiparticle_weight_at_valence_top": 0.76, "quasiparticle_weight_at_conduction_bottom": 0.8, "gap_between_the_same_states_in_HSE06_eV": 0.44, "gap_between_the_same_states_with_bare_exchange_eV": 5.1, "band_gap_with_spin_orbit_eV": null}, "ground_state": {"method": "r²SCAN", "program": "dft", "energy_above_hull_meV_per_atom": 125, "band_gap_eV": 0.07, "band_gap_with_spin_orbit_eV": 0.0, "magnetic_order": "none"}, "notes_on_the_results": {"notes": ["On 128 k-points, with the screening and the empty bands cut off at 100 eV, G₀W₀'s gap is an unconverged 0.69 eV. Extrapolating the mesh, from 64 and 128 points, changes that by +0.04 eV. Extrapolating the basis, by runs with harder PAW files and cutoffs of up to 260 eV on a coarser mesh, and by a remainder that is fitted to higher cutoffs in small cells, changes it by +0.05 eV. An edge lies between the mesh's points, where the correction is interpolated. The numerical error is about ±0.07 eV, mostly from the basis.", "Spin–orbit coupling leaves r²SCAN with little or no gap, so its effect isn't estimated.", "The gap with spin–orbit coupling isn't given. The coupling's effect is taken from r²SCAN's band edges, and without a hybrid the crystal has hardly any gap.", "The remaining notes are on the crystal's structure and ground state.", "Spin–orbit coupling takes the ground state's density of states at the Fermi level from 0.00 to 0.05 per eV per atom."]}, "run_times": {"this_property": ["G₀W₀@HSE06 quasiparticle energies with their ground state, 2 runs (8 atoms, 494 bands, 100 eV screening cutoff): 21 s (4 k-points) and 1.7 min (32 k-points) on 4 vCPUs (AMD EPYC).", "G₀W₀@HSE06 quasiparticle energies with their ground state, 4 runs (8 atoms): from 22 s (4 k-points, 527 bands, 105 eV screening cutoff) to 71 s (4 k-points, 1,873 bands, 260 eV screening cutoff) on 16 vCPUs, summing to 3.0 min.", "G₀W₀@HSE06 quasiparticle energies with their ground state (8 atoms, 128 k-points, 494 bands, 100 eV screening cutoff): 58 s on 60 vCPUs (Intel Xeon).", "r²SCAN+SOC single point with band energies (8 atoms, 147 k-points, with a search for the band edges over many further k-points): 62 s on 4 vCPUs (Intel Xeon 6975P-C).", "Together these used 2.0 vCPU-hours."]}}